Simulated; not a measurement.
{"formula": "KInP2S7", "space_group": "C2", "property": "Seebeck coefficient against doping and temperature", "of": {"carriers": "electrons"}, "method": {"name": "Boltzmann equation at a constant relaxation time, on HSE06's bands with spin–orbit coupling, as our own script fitted them to its levels and r²SCAN's", "program": "The DFT code and BoltzTraP2 26.3.1", "known_error": "In our only tests with gaps over 1 eV in r²SCAN, on three oxides and TiCoSb, whose gaps reach 2.2 eV, it fell short of all 14 measured coefficients, typically by a third."}, "notes": ["BoltzTraP2 interpolated the bands from 177 k-points that symmetry leaves distinct, and misses further points near the edges by about 1 meV.", "Each mass is that of one parabolic band with as many electrons and the same conductivity or Seebeck coefficient.", "The values without an axis are for grains of all orientations side by side. In so low a symmetry the axes are the conductivity's principal ones, which are found anew at each doping and temperature.", "While one sign of carrier conducts, the coefficient depends on how the relaxation time changes with energy, and not on its length. The second set of values has scattering in proportion to the density of states, which in doped crystals missed measurements by more, nearly always falling short, and sometimes had the wrong sign.", "The highest power factor is sought among the dopings of 10¹⁷ to 10²¹ per cm³ that give the coefficient the carriers' own sign, and leave the Fermi level within 0.5 eV of the gap.", "Doping only moves the Fermi level in the static crystal's bands, which is crude at 10²¹ per cm³. Phonon drag and polarons are left out, and whether the crystal can be so doped or so heated isn't calculated.", "The remaining notes are on the crystal's structure and ground state.", "The gap in r²SCAN is typically 20 to 30% too narrow, by our tests."], "values": {"net_doping_per_cm3": [1e+18, 1e+19, 1e+20, 1e+21], "seebeck_coefficient_microvolt_per_K": {"300 K": [-623, -425, -233, -67], "600 K": [-695, -497, -299, -106], "900 K": [-724, -525, -326, -125]}, "seebeck_coefficient_with_scattering_by_density_of_states_microvolt_per_K": {"300 K": [-560, -363, -178, -34], "600 K": [-648, -450, -254, -67], "900 K": [-688, -490, -292, -94]}, "seebeck_coefficient_by_axis_microvolt_per_K": {"best conducting": {"300 K": [-618, -421, -228, -56], "600 K": [-684, -486, -288, -90], "900 K": [-711, -512, -314, -109]}, "second": {"300 K": [-636, -438, -246, -87], "600 K": [-716, -517, -320, -127], "900 K": [-742, -544, -345, -143]}, "third": {"300 K": [-616, -418, -225, -89], "600 K": [-712, -514, -319, -146], "900 K": [-754, -556, -358, -164]}}, "conductivity_over_relaxation_time_1e18_per_ohm_m_s": {"300 K": [0.015, 0.15, 1.4, 11], "600 K": [0.011, 0.11, 1.1, 8.5], "900 K": [0.0081, 0.081, 0.79, 6.4]}, "conductivity_over_relaxation_time_by_axis_1e18_per_ohm_m_s": {"best conducting": {"300 K": [0.031, 0.31, 3.0, 22], "600 K": [0.022, 0.22, 2.1, 15], "900 K": [0.015, 0.15, 1.5, 11]}, "second": {"300 K": [0.011, 0.11, 1.1, 10], "600 K": [0.0096, 0.096, 0.94, 8.3], "900 K": [0.0077, 0.077, 0.76, 6.6]}, "third": {"300 K": [0.0026, 0.026, 0.25, 1.6], "600 K": [0.002, 0.02, 0.19, 1.6], "900 K": [0.0016, 0.016, 0.16, 1.4]}}, "fermi_level_above_the_conduction_band_bottom_eV": {"300 K": [-0.12, -0.06, 0.0, 0.11], "600 K": [-0.31, -0.19, -0.07, 0.08], "900 K": [-0.52, -0.34, -0.16, 0.05]}, "conductivity_mass_in_electron_masses": {"300 K": [1.9, 1.9, 2.0, 2.5], "600 K": [2.5, 2.6, 2.6, 3.3], "900 K": [3.5, 3.5, 3.6, 4.4]}, "seebeck_mass_in_electron_masses": {"300 K": [2.7, 2.7, 2.7, 2.3], "600 K": [2.4, 2.4, 2.3, 1.9], "900 K": [2.0, 2.0, 1.9, 1.6]}, "highest_power_factor_over_relaxation_time_1e10_W_per_m_K2_s": {"300 K": 9.1, "600 K": 13, "900 K": 13}, "doping_at_that_power_factor_per_cm3": {"300 K": 3e+20, "600 K": 4e+20, "900 K": 4e+20}, "seebeck_coefficient_at_that_power_factor_microvolt_per_K": {"300 K": -159, "600 K": -186, "900 K": -197}, "gap_of_these_bands_eV": 3.18}, "structure": {"cell": {"a": 8.796, "b": 10.097, "c": 6.415, "beta": 98.08}, "sites": [["K", "2a", 0, 0, 0], ["In", "2b", 0, 0.5846, 0.5], ["P", "4c", 0.2003, 0.2471, 0.586], ["S", "2b", 0, 0.1257, 0.5], ["S", "4c", 0.1493, 0.4095, 0.748], ["S", "4c", 0.1726, 0.6248, 0.2072], ["S", "4c", 0.197, 0.772, 0.6721]], "relaxed_in": "r²SCAN", "starting_structure": "a measured one from the Crystallography Open Database"}, "ground_state": {"method": "r²SCAN", "program": "dft", "energy_above_hull_meV_per_atom": 0, "magnetic_order": "none"}, "notes_on_the_results": {"notes": ["The bands are r²SCAN's, corrected by a fit to HSE06's own levels at 57 k-points. Near the edges the fit misses a point that is left out of it by about 3 meV, on average.", "The bands have a gap of 3.18 eV, against a gap of 2.52 eV in r²SCAN with spin–orbit coupling.", "Within 0.3 eV of their bottom, the conduction bands have minima at Γ (one valley)."]}, "run_times": {"this_property": ["r²SCAN+SOC single point with band energies, 5 runs (11 atoms, 36 k-points): from 9 s (bands at 9 k-points) to 38 s (bands at 111 k-points) on 16 vCPUs (AMD EPYC), summing to 1.7 min.", "Gaussian-process model of a hybrid's correction to the bands, 3 runs: 1 to 3 s each on 4 vCPUs (AMD EPYC), summing to 6 s.", "HSE06+SOC single point with band energies, 2 runs (11 atoms, 16 k-points, light settings): 2.2 min (bands at 20 k-points) and 2.5 min (bands at 28 k-points) on 16 vCPUs (AMD EPYC).", "BoltzTraP2, band interpolation and Boltzmann transport (11 atoms, 22 bands, 177 irreducible k-points): 9 s on 4 vCPUs (AMD EPYC).", "BoltzTraP2, band interpolation and search for valleys (11 atoms, 22 bands, 177 irreducible k-points): 4 s on 4 vCPUs (AMD EPYC).", "Together these used 1.7 vCPU-hours."]}}